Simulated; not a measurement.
{"formula": "YSc2P3", "space_group": "P-3m1", "property": "orbital make-up of the electronic states", "method": {"name": "r²SCAN, with Löwdin's projections of the states", "program": "our DFT code", "known_error": "In our tests on 61 crystals, our DFT code and VASP agreed within 0.05 eV on a centre and 1 point on a share nine times in ten, but another choice of orbitals often changes a share by 10 to 60% of itself, and typically moves a centre by 0.1 eV, or by 0.3 for an early metal's d and 0.7 for a metal's p."}, "notes": ["Our DFT code projects the states on free atoms' orbitals, made orthogonal by Löwdin's method, and our own script averages over energy, so counts and shares are approximate.", "A shell's centre is the mean energy of the middle 80% of its filled states, over all its element's atoms, and its marks are the means around their 10% and 90% points. Its count includes its share of the bonds, so a formally empty shell has one too.", "Energies are from the Fermi level, and states are counted down to −17 eV. A shell may have gaps between its marks, so its centre is a mean and needn't be a level. Weight in a distant band can pull a mark far out, and the centre too.", "Densities of states are of both spins, and are converged to about 5%, except beside narrow peaks and in dips. Those at the Fermi level are averaged over about 0.1 eV, so beside a steep edge they take in its tail.", "The rest of the states lies in shells that aren't named, such as most elements' outer s, or in no orbital, as between the atoms. Most metals' empty p shells aren't projected on, so their neighbours' counts and shares take in part of that weight.", "The d shells of Y and Sc are wide enough to take in part of the neighbours' states, so their weight in the filled states and at the Fermi level can be too high."], "structure": {"cell": {"a": 3.851, "c": 9.416}, "sites": [["Y", "1a", 0, 0, 0], ["Sc", "2d", "1/3", "2/3", 0.3396], ["P", "1b", 0, 0, 0.5], ["P", "2d", "1/3", "2/3", 0.8198]], "relaxed_in": "r²SCAN", "starting_structure": "a calculated one from the Open Quantum Materials Database"}, "values": {"filled_shells": {"Y 4d": {"electrons_per_atom": 2.0, "centre_eV": null, "lower_mark_eV": null, "upper_mark_eV": -1.3}, "Sc 3d": {"electrons_per_atom": 1.7, "centre_eV": null, "lower_mark_eV": null, "upper_mark_eV": -1.2}, "P 3p": {"electrons_per_atom": 4.1, "centre_eV": -2.43, "lower_mark_eV": -3.9, "upper_mark_eV": -1.2}}, "states_at_the_fermi_level_per_eV_per_atom": 0.096, "mean_states_per_eV_per_atom_in_ranges_from_the_fermi_level": {"−1.5 to 0 eV": 0.33, "−0.3 to 0 eV": 0.09, "0 to 0.3 eV": 0.098, "0 to 1.5 eV": 0.21}, "shares_at_the_fermi_level_percent": {"P 3p": 42, "Sc 3d": 36, "Y 4d": 18, "the rest": 4}, "states_at_the_fermi_level_per_eV_per_atom_of_its_element": {"Y 4d": 0.11, "Sc 3d": 0.1, "P 3p": 0.081}}, "ground_state": {"method": "r²SCAN", "program": "our DFT code", "energy_above_hull_meV_per_atom": 19, "magnetic_order": "none"}, "notes_on_the_results": {"notes": ["Part of Y 4d lies far down, among the s bands, which pull its lower mark down to −9.5 eV, and can pull its centre too, which comes out at −3.13 eV, so neither is given as a value.", "Part of Sc 3d lies far down, among the s bands, which pull its lower mark down to −7.3 eV, and can pull its centre too, which comes out at −2.48 eV, so neither is given as a value.", "Within 1.5 eV of the Fermi level the density of states, per eV and atom and averaged over about 0.1 eV, is highest (0.88) at the lower end of that range. Within 1.5 eV of the Fermi level it is lowest (0.090) at −0.20 eV."]}, "run_times": {"this_property": ["Our DFT code, r²SCAN single point with density of states (6 atoms, 484 k-points, 2,800-point k-mesh for the density of states): 11 s on 16 vCPUs (Intel Xeon)."]}}